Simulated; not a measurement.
{"formula": "K2PbPuTe4", "space_group": "P2/m", "property": "band gap", "method": {"name": "HSE06, without phonons or spin–orbit coupling", "program": "dft", "known_error": "We have no test on such magnets, and in our tests on four magnetic dioxides of actinides HSE06 missed the measured gap by 0.3 eV on average."}, "notes": ["Whether the gap is direct is judged in the zone of the magnetic cell, which is twice as large as the crystal's primitive cell and folds its bands.", "HSE06 with spin–orbit coupling isn't set up here for magnets.", "Spin–orbit coupling, which is left out, splits a partly filled f shell, and may change this gap markedly.", "The remaining notes are on the crystal's structure and ground state.", "A partly filled 5f shell has several states in r²SCAN, and a calculation can end in one that is up to 0.1 eV per atom above the lowest, with another gap and another ranking of the magnetic orders.", "r²SCAN+rVV10 can choose the wrong magnetic order, or give one to a crystal that really has none."], "caution": "The crystal's structure or ground state is in some doubt; see the notes after the results.", "values": {"band_gap_eV": 0.09, "gap_type": "indirect", "least_direct_gap_eV": 0.27, "band_gap_with_spin_orbit_eV": null}, "structure": {"cell": {"a": 7.984, "b": 4.586, "c": 8.437, "beta": 107.91}, "sites": [["K", "1a", 0, 0, 0], ["K", "1e", 0.5, 0.5, 0], ["Pb", "1f", 0, 0.5, 0.5], ["Pu", "1g", 0.5, 0, 0.5], ["Te", "2m", 0.2558, 0, 0.7148], ["Te", "2n", 0.2751, 0.5, 0.289]], "relaxed_in": "r²SCAN+rVV10", "starting_structure": "a calculated one from the Alexandria database"}, "ground_state": {"method": "r²SCAN+rVV10", "program": "dft", "energy_above_hull_meV_per_atom": 24, "band_gap_eV": 0.34, "band_gap_with_spin_orbit_eV": 0.25, "magnetic_order": "antiferromagnetic"}, "notes_on_the_results": {"notes": ["The remaining notes are on the crystal's structure and ground state.", "The ground state's moments on plutonium are the spins alone, without the orbital moments that spin–orbit coupling brings. The real moments on plutonium, and their order, may be quite different, or they may vanish.", "A run with spin–orbit coupling can settle in several states, so it was started both afresh and from the saved density of a run without the coupling. The start from the density gives the values with the coupling, since it ended 9 meV per Pu atom below the fresh start, which had a gap of 0.33 eV. These starts can't rule out a still lower state. Each run that read the density was on the DFT code, and its time includes a repeat of the run that saved it."]}, "run_times": {"this_property": ["HSE06 single point with band energies (16 atoms, 16 k-points, bands at 6 k-points, spin-polarised): 23 min on 16 vCPUs (AMD EPYC).", "HSE06 single point with band energies (16 atoms, 16 k-points, bands at 6 k-points, spin-polarised): 14 min on 32 vCPUs (Intel Xeon).", "PBEsol+U single point, 2 runs (16 atoms, 6 k-points, spin-polarised): 48 to 91 s each on 4 vCPUs (Intel Xeon).", "PBEsol+U search for the lowest filling of the orbitals (16 atoms, 6 k-points, spin-polarised, light settings): 13 min on 4 vCPUs (Intel Xeon).", "Together these used 14 vCPU-hours."]}}